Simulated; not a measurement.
{"formula": "CaUO4", "space_group": "R-3m", "property": "Seebeck coefficient against doping and temperature", "of": {"carriers": "electrons"}, "method": {"name": "Boltzmann equation at a constant relaxation time, on HSE06's bands with spin–orbit coupling, as our own script fitted them to its levels and r²SCAN's", "program": "The DFT code and BoltzTraP2 26.3.1", "known_error": "In our only tests with gaps over 1 eV in r²SCAN, on three oxides and TiCoSb, whose gaps reach 2.2 eV, it fell short of all 14 measured coefficients, typically by a third."}, "notes": ["BoltzTraP2 interpolated the bands from 189 k-points that symmetry leaves distinct, and misses further points near the edges by about 1 meV.", "Each mass is that of one parabolic band with as many electrons and the same conductivity or Seebeck coefficient.", "While one sign of carrier conducts, the coefficient depends on how the relaxation time changes with energy, and not on its length. The second set of values has scattering in proportion to the density of states, which in doped crystals missed measurements by more, nearly always falling short, and sometimes had the wrong sign.", "Doping only moves the Fermi level in the static crystal's bands, which is crude at 10²¹ per cm³. Phonon drag and polarons are left out, and whether the crystal can be so doped or so heated isn't calculated.", "The remaining notes are on the crystal's structure and ground state.", "Where empty 5f levels set the gap, that in r²SCAN can be far narrower than a hybrid functional's, and we haven't tested it against measurement.", "With spin–orbit coupling a gap in r²SCAN is usually too narrow, so it needn't be nearer the real one than the gap without."], "caution": "Some of these results are doubtful; see the notes after them.", "structure": {"cell": {"a": 3.874, "c": 17.617}, "sites": [["Ca", "3a", 0, 0, 0], ["U", "3b", 0, 0, 0.5], ["O", "6c", 0, 0, 0.137], ["O", "6c", 0, 0, 0.3884]], "relaxed_in": "r²SCAN", "starting_structure": "a calculated one from the Materials Project"}, "values": {"net_doping_per_cm3": [1e+18, 1e+19, 1e+20, 1e+21], "seebeck_coefficient_microvolt_per_K": {"300 K": [-809, -611, -412, -216], "600 K": [-858, -660, -461, -262], "900 K": [-876, -678, -479, -280]}, "seebeck_coefficient_with_scattering_by_density_of_states_microvolt_per_K": {"300 K": [-775, -577, -380, -190], "600 K": [-868, -670, -472, -277], "900 K": [-902, -704, -505, -308]}, "seebeck_coefficient_by_axis_microvolt_per_K": {"a": {"300 K": [-810, -612, -414, -217], "600 K": [-859, -660, -462, -263], "900 K": [-877, -678, -480, -280]}, "c": {"300 K": [-729, -531, -333, -136], "600 K": [-788, -590, -391, -191], "900 K": [-822, -625, -426, -227]}}, "conductivity_over_relaxation_time_1e18_per_ohm_m_s": {"300 K": [0.0047, 0.047, 0.47, 4.5], "600 K": [0.0035, 0.035, 0.35, 3.4], "900 K": [0.0028, 0.028, 0.28, 2.7]}, "conductivity_over_relaxation_time_by_axis_1e18_per_ohm_m_s": {"a": {"300 K": [0.007, 0.07, 0.69, 6.7], "600 K": [0.0052, 0.052, 0.52, 5.0], "900 K": [0.0041, 0.041, 0.41, 4.0]}, "c": {"300 K": [0.00021, 0.0021, 0.021, 0.16], "600 K": [8.6e-05, 0.00086, 0.0085, 0.074], "900 K": [5.1e-05, 0.00051, 0.005, 0.046]}}, "fermi_level_above_the_conduction_band_bottom_eV": {"300 K": [-0.19, -0.13, -0.07, 0.0], "600 K": [-0.42, -0.31, -0.19, -0.06], "900 K": [-0.67, -0.49, -0.31, -0.13]}, "conductivity_mass_in_electron_masses": {"300 K": [6.0, 6.0, 6.0, 6.3], "600 K": [8.1, 8.1, 8.1, 8.4], "900 K": [10, 10, 10, 10]}, "seebeck_mass_in_electron_masses": {"300 K": [12, 12, 11, 11], "600 K": [8.4, 8.4, 8.4, 8.1], "900 K": [6.5, 6.5, 6.4, 6.2]}, "highest_power_factor_over_relaxation_time_1e10_W_per_m_K2_s": {"300 K": 21, "600 K": 23, "900 K": 21}, "doping_at_that_power_factor_per_cm3": {"300 K": 1e+21, "600 K": 1e+21, "900 K": 1e+21}, "seebeck_coefficient_at_that_power_factor_microvolt_per_K": {"300 K": -216, "600 K": -262, "900 K": -280}, "gap_of_these_bands_eV": 3.6}, "ground_state": {"method": "r²SCAN", "program": "dft", "energy_above_hull_meV_per_atom": 0, "magnetic_order": "none"}, "notes_on_the_results": {"notes": ["The electrons are so heavy that they may hop rather than move in bands, which the calculation assumes.", "The bands are r²SCAN's, corrected by a fit to HSE06's own levels at 82 k-points. Near the edges the fit misses a point that is left out of it by about 10 meV, on average.", "The bands have a gap of 3.60 eV, against a gap of 2.34 eV in r²SCAN with spin–orbit coupling. HSE06 places f bands only roughly, so these results would be unreliable if the narrow f bands of U lay near a band edge, which this calculation doesn't tell.", "Within 0.3 eV of their bottom, the conduction bands have minima at the zone-boundary point k = (0.5, 0, 0.5) (3 valleys). Here k is in the reciprocal axes of the conventional cell. Valleys with a barrier of under 15 meV between them count as one.", "The electrons are so heavy that their band is probably the f band of U, so these values are unreliable.", "The values without an axis are for grains of all orientations side by side. It can conduct under 5% as well along c as it does at best, so the coefficient there is of little use.", "The highest power factor is sought among the dopings of 10¹⁷ to 10²¹ per cm³ that give the coefficient the carriers' own sign, and leave the Fermi level within 0.5 eV of the gap. At 300, 600 and 900 K it is still rising at one of those limits."]}, "run_times": {"this_property": ["r²SCAN+SOC single point with band energies, 3 runs (6 atoms, 108 k-points): from 9 s (bands at 16 k-points) to 21 s (bands at 50 k-points) on 4 vCPUs (Intel Xeon), summing to 44 s.", "r²SCAN+SOC single point with band energies (6 atoms, 108 k-points, bands at 135 k-points): 8 s on 16 vCPUs (AMD EPYC).", "Gaussian-process model of a hybrid's correction to the bands, 4 runs: 1 to 2 s each on 4 vCPUs (AMD EPYC), summing to 6 s.", "HSE06+SOC single point with band energies, 3 runs (6 atoms, 108 k-points, light settings): from 4.2 min (bands at 20 k-points) to 6.2 min (bands at 26 k-points) on 16 vCPUs (AMD EPYC), summing to 17 min.", "BoltzTraP2, band interpolation and Boltzmann transport (6 atoms, 8 bands, 189 irreducible k-points): 6 s on 4 vCPUs (AMD EPYC).", "BoltzTraP2, band interpolation and search for valleys (6 atoms, 8 bands, 189 irreducible k-points): 3 s on 4 vCPUs (AMD EPYC).", "Together these used 4.5 vCPU-hours."]}}